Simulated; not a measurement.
{"formula": "SrVO3", "space_group": "P2_1/m", "property": "band gap and magnetic moments under pressure", "method": {"name": "r²SCAN+U (U = 1 eV on V), from cells of slightly less and more volume with the shape and atoms relaxed, at 0 K", "program": "dft", "known_error": "In our tests of r²SCAN on nine mostly stiff crystals without moments, the gap's dE/d ln V was on average 1.0 eV from the measured one and its dE/dP 7 meV per GPa, though a soft crystal's error per GPa can be many times that, and those tests say nothing of a magnet's slopes."}, "notes": ["The remaining notes are on the crystal's structure and ground state.", "r²SCAN+U can choose the wrong magnetic order, or give one to a crystal that really has none.", "A U can give moments to a compound with one d electron that really has none, as it does the metal SrVO₃, and VO₂, whose ions really pair."], "caution": "The crystal's structure or ground state is in some doubt; see the notes after the results.", "structure": {"cell": {"a": 5.842, "b": 4.006, "c": 6.907, "beta": 110.38}, "sites": [["Sr", "2e", 0.0145, 0.25, 0.2623], ["V", "2e", 0.4976, 0.25, 0.8392], ["O", "2e", 0.2082, 0.25, 0.6437], ["O", "2e", 0.5169, 0.25, 0.1178], ["O", "2e", 0.7943, 0.25, 0.8355]], "relaxed_in": "r²SCAN+U (U = 1 eV on V)", "starting_structure": "a calculated one from the Open Quantum Materials Database"}, "values": {"gap_slope_with_pressure_meV_per_GPa": 14.0, "gap_slope_with_log_volume_eV": -1.09, "least_direct_gap_slope_with_log_volume_eV": -1.09, "log_moment_slope_with_log_volume": 0.08, "hydrostatic_bulk_modulus_GPa": 77.6}, "ground_state": {"method": "r²SCAN+U", "program": "dft", "energy_above_hull_meV_per_atom": 24, "band_gap_eV": 1.13, "magnetic_order": "ferromagnetic", "kind_of_order_is_decided_in_this_method": false}, "notes_on_the_results": {"notes": ["With 2% less and more volume (steps of 0.02 in ln V), and the shape and atoms relaxed, in the same magnetic order, the pressure changes by +1.61 and −1.49 GPa, which is a bulk modulus of 77.6 GPa. Each 1% of volume changes a by 0.40%, b by 0.10% and c by 0.67%, and the angles too.", "The r²SCAN+U gap changes by +24 meV when squeezed and by −20 meV when stretched, so dE/d ln V is −1.09 eV and dE/dP is 14.0 meV per GPa.", "The gap stays direct, so the least direct gap has nearly the same slope.", "The integral of the spin density's size, which is 0.24 μB per atom, changes by −0.14% when squeezed and by +0.17% when stretched, so d ln m/d ln V is 0.08. The net moment doesn't change.", "The remaining notes are on the crystal's structure and ground state.", "The crystal lies 24 meV per atom above another structure of this formula, one built by analogy with a form of CaVO₃, in space group Cmmm.", "Another structure of this formula, a measured one (COD 1512117) in space group Pm-3m, lies 12 meV per atom below the crystal.", "The magnetic order is undecided, since the lowest states are too close to rank with confidence.", "The gap depends on the order: in r²SCAN+U and on the same k-points, another state, with opposed spins and no net moment, has a gap that is 0.08 eV wider."]}, "run_times": {"this_property": ["r²SCAN+U relaxation in a fixed cell, 9 runs (10 atoms, 240 k-points, spin-polarised): from 21 s (3 steps) to 36 s (5 steps) on 16 vCPUs (AMD EPYC), summing to 4.3 min.", "r²SCAN+U single point with band energies, 3 runs (10 atoms, 240 k-points, bands at 63 k-points, spin-polarised): 11 to 17 s each on 16 vCPUs (AMD EPYC), summing to 44 s.", "Together these used 81 vCPU-minutes."]}}